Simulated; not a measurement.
{"formula": "TlCuZrTeS2", "space_group": "Cmcm", "property": "orbital make-up of the electronic states", "method": {"name": "r²SCAN+rVV10, with Löwdin's projections of the states", "program": "our DFT code", "known_error": "In our tests on 61 crystals, our DFT code and VASP agreed within 0.05 eV on a centre and 1 point on a share nine times in ten, but another choice of orbitals often changes a share by 10 to 60% of itself, and typically moves a centre by 0.1 eV, or by 0.3 for an early metal's d and 0.7 for a metal's p."}, "notes": ["Our DFT code projects the states on free atoms' orbitals, made orthogonal by Löwdin's method, and our own script averages over energy, so counts and shares are approximate.", "A shell's centre is the mean energy of the middle 80% of its filled states, over all its element's atoms, and its marks are the means around their 10% and 90% points. Its count includes its share of the bonds, so a formally empty shell has one too.", "Densities of states are of both spins, and are converged to about 5%, except beside narrow peaks and in dips. Those at the Fermi level are averaged over about 0.1 eV, so beside a steep edge they take in its tail.", "The rest of the states lies in shells that aren't named, such as most elements' outer s, or in no orbital, as between the atoms. Most metals' empty p shells aren't projected on, so their neighbours' counts and shares take in part of that weight.", "These states are calculated without spin–orbit coupling, which would split Te 5p and Tl 6p.", "The remaining notes are on the crystal's structure and ground state.", "r²SCAN+rVV10 puts Cu's and Ag's filled d levels too high, so such a compound's gap is typically 0.6 to 1.1 eV too narrow, and can close."], "structure": {"cell": {"a": 3.801, "b": 15.16, "c": 10.348}, "sites": [["Tl", "4c", 0, 0.2197, 0.25], ["Cu", "4c", 0, 0.5266, 0.25], ["Zr", "4a", 0, 0, 0], ["Te", "4c", 0, 0.9098, 0.25], ["S", "8f", 0, 0.3924, 0.5651]], "relaxed_in": "r²SCAN+rVV10", "starting_structure": "a calculated one from the Open Quantum Materials Database"}, "values": {"filled_shells": {"Tl 6s": {"electrons_per_atom": 1.9, "centre_eV": -5.68, "lower_mark_eV": -7.3, "upper_mark_eV": -2.7}, "Tl 6p": {"electrons_per_atom": 0.9, "centre_eV": null, "lower_mark_eV": null, "upper_mark_eV": -2.2}, "Cu 3d": {"electrons_per_atom": 9.7, "centre_eV": -3.31, "lower_mark_eV": -4.7, "upper_mark_eV": -1.8}, "Zr 4d": {"electrons_per_atom": 2.7, "centre_eV": null, "lower_mark_eV": null, "upper_mark_eV": -1.7}, "Te 5s": {"electrons_per_atom": 1.7, "centre_eV": -11.92, "lower_mark_eV": -12.4, "upper_mark_eV": -8.3}, "Te 5p": {"electrons_per_atom": 4.5, "centre_eV": -3.35, "lower_mark_eV": -5.7, "upper_mark_eV": -1.2}, "S 3p": {"electrons_per_atom": 4.7, "centre_eV": -4.06, "lower_mark_eV": -5.9, "upper_mark_eV": -1.9}}, "states_at_the_fermi_level_per_eV_per_atom": 0.07, "mean_states_per_eV_per_atom_in_ranges_from_the_fermi_level": {"−1.5 to 0 eV": 0.22, "−0.3 to 0 eV": 0.046, "0 to 0.3 eV": 0.17, "0 to 1.5 eV": 0.55}, "shares_at_the_fermi_level_percent": {"Zr 4d": 44, "Te 5p": 29, "Tl 6p": 10, "Cu 3d": 7, "S 3p": 5, "the rest": 6}, "states_at_the_fermi_level_per_eV_per_atom_of_its_element": {"Tl 6s": 0.001, "Tl 6p": 0.042, "Cu 3d": 0.029, "Zr 4d": 0.18, "Te 5s": 0.001, "Te 5p": 0.12, "S 3p": 0.01}}, "ground_state": {"method": "r²SCAN+rVV10", "program": "our DFT code", "energy_above_hull_meV_per_atom": 48, "magnetic_order": "none"}, "notes_on_the_results": {"notes": ["Part of Tl 6p lies far down, among the s bands, which pull its lower mark down to −13.7 eV, and can pull its centre too, which comes out at −6.01 eV, so neither is given as a value.", "Part of Zr 4d lies far down, among the s bands, which pull its lower mark down to −10.0 eV, and can pull its centre too, which comes out at −4.14 eV, so neither is given as a value.", "Energies are from the Fermi level, and states are counted down to −12 eV, or −17 for Tl 6s, Tl 6p, Zr 4d, Te 5s, Te 5p and S 3p. A shell may have gaps between its marks, so its centre is a mean and needn't be a level. Weight in a distant band can pull a mark far out, and the centre too.", "Within 1.5 eV of the Fermi level the density of states, per eV and atom and averaged over about 0.1 eV, is highest (0.98) at +1.30 eV. Within 1.5 eV of the Fermi level it is lowest (0.045) at −0.15 eV."]}, "run_times": {"this_property": ["Our DFT code, r²SCAN+rVV10 single point with density of states (12 atoms, 400 k-points, 2,268-point k-mesh for the density of states): 67 s on 16 vCPUs (Intel Xeon)."]}}